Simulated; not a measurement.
{"formula": "SnB2O3F2", "space_group": "P31m", "property": "point defect", "of": {"defect": "Be on B's site"}, "method": {"name": "r²SCAN+rVV10 supercell at one k-point, searched from several starting structures in PBEsol, corrected for its size, and set against HSE06's band edges", "program": "VASP 6.6.1, with our DFT code for the band edges and the permittivity, and pydefect 0.10.1 for the correction", "known_error": "Twenty-four acceptors' levels were 0.26 eV from measured ones on average, and mostly too deep, and localised holes were up to 0.8 eV too deep; formation energies were 0.5 eV off for Schottky and Frenkel pairs, nearly all in halides, and a like calculation of neutral oxygen vacancies was 0.8 eV off."}, "notes": ["Charges from +3 to −1 were calculated, in a supercell of 96 atoms whose images lie 10.1 Å apart. There, at one mean-value k-point, away from Γ, VASP relaxed 15 defect structures with PBEsol, and then, with r²SCAN+rVV10, the best at each charge that the defect held. A relaxation stops, often at its first step in the second functional, once it is predicted to gain under 4 meV more in the first or 8 meV in the second, and that gain is counted. One that runs out of steps may have up to 50 meV left. The size correction (after Kumagai and Oba) uses a static permittivity of 8.9 to 12.7 by axis.", "The remaining notes are on the crystal's structure and ground state.", "The gap in r²SCAN+rVV10 is typically 20 to 30% too narrow, by our tests."], "caution": "Some of these results are doubtful; see the notes after them.", "values": {"host_band_gap_eV": 5.8, "stable_charges": [0, -1], "further_charges_may_be_stable": true, "transition_levels": [{"charges": "0/-1", "above_valence_band_eV": 1.4, "below_conduction_band_eV": 4.41, "kind": "hole localised at the defect"}], "formation_energy_with_fermi_level_at_valence_band_top_eV": {"0": 1.36, "-1": 2.76}, "formation_energy_with_fermi_level_in_mid_gap_eV": -0.14, "growth_for_these_energies": {"favours_the_defect": "most", "chemical_potentials_from_elements_at_0_K_eV": {"Be": -3.29, "B": -2.24}, "in_equilibrium_with": ["solid BeF₂ from the Materials Project", "solid SnF₂ from the Materials Project", "solid SnO₂ from the Materials Project", "solid Be₂(BO₃)F from the Materials Project"]}, "unpaired_electrons": {"0": 1, "-1": 0}, "capture_of_a_carrier": {"charge_before": 0, "captures": "electron", "zero_phonon_line_eV": 4.41, "relaxation_energy_eV": 1.17, "mean_phonon_energy_meV": 81, "huang_rhys_factor": 14.4, "classical_barrier_to_nonradiative_capture_eV": 2.25, "emission_peak_if_radiative_eV": 3.24, "emission_width_at_300_K_eV": 0.76}}, "structure": {"cell": {"a": 4.497, "c": 4.67}, "sites": [["Sn", "1a", 0, 0, 0], ["B", "2b", "1/3", "2/3", 0.4104], ["O", "3c", 0.3924, 0, 0.3059], ["F", "2b", "1/3", "2/3", 0.7148]], "relaxed_in": "r²SCAN+rVV10", "starting_structure": "a calculated one from the Open Quantum Materials Database"}, "ground_state": {"method": "r²SCAN+rVV10", "program": "our DFT code", "energy_above_hull_meV_per_atom": 0, "magnetic_order": "none"}, "notes_on_the_results": {"notes": ["Aligned by the mean electrostatic potential, HSE06's valence-band top lies 0.50 eV below r²SCAN+rVV10's, and its conduction-band bottom 0.32 eV above r²SCAN+rVV10's, whose gap is 4.99 eV with the supercell's settings. These values leave out spin–orbit coupling, which narrows the ground state's gap by 0.05 eV. Unless it is said below, a deep level stays put while those edges move, so its depth changes by that edge's shift.", "At the level (0/−1) the hole is localised on a single Sn (one with 3 O neighbours). Its energy is taken from the orbital that it empties, in the distorted cell with that orbital filled, since r²SCAN would spread it out, and moves with the valence-band top from r²SCAN to HSE06. It isn't known whether the defect can turn positive, since no starting structure put a second hole into the first one's distortion.", "At a charge of −1, it has 1 F at 1.57 Å and 3 O at 1.61 Å, where B had 1 F at 1.42 Å and 3 O at 1.47 Å. At a charge of 0 the defect has the localised hole. 59% of its orbital is on one Sn, with 25% in all on three O nearby. The Sn's 3 bonds to O, of 2.17 to 2.30 Å, shorten by between 0.15 and 0.21 Å. The Sn moves 0.28 Å relative to those neighbours.", "At a charge of 0 the defect can capture an electron from the conduction-band bottom, which frees 4.41 eV. The atoms then move, by 3.1 amu^½ Å in mass-weighted distance, and give 1.17 eV to phonons, so the emission peaks at 3.24 eV. Of that relaxation, 0.38 eV is the correction for the cell's size, mostly for the ions' polarisation beyond it. The motion and its forces are only those within the cell. By the forces that set off that motion, the phonons' mean energy is 81 meV, and so the Huang–Rhys factor is 14. That makes the band 0.72 eV wide at half its height in the cold, and 0.76 eV at 300 K. The two states' parabolas cross 2.2 eV up, which is the classical barrier to capture without light. Any error in HSE06's gap passes into these energies. Stiff modes rule the phonons' mean energy, so the Huang–Rhys factor is a lower bound. The electron is taken from its band's edge, though by this method it first traps itself in this crystal, by 0.71 eV, which would lower the zero-phonon line by as much. In our tests in GaN, this method's emission peaks were 0.15 to 0.9 eV too low.", "These further numbers aren't settled. States at a charge of +2 and +1 aren't counted, since this method can't put a further, loosely held hole on the same footing as the trapped first one. If they are counted, then by r²SCAN+rVV10's own states, at +2, +1, 0 and −1, without the trapped one, (+2/+1) lies 0.14 eV above the valence-band top, and (+1/0) lies 0.39 eV above the valence-band top.", "By this method a hole also traps itself in the perfect crystal, by 0.83 eV, so no more than the rest of its depth binds it to the defect.", "F₂ and O₂ are taken as no richer than at 1000 K and 1 bar, and all else is at 0 K. With the Fermi level less than 3.04 eV below the conduction-band bottom its energy is below zero, so it would form until it had pushed the Fermi level back.", "Only the nearest neighbours are listed, so longer bonds may be left out. HSE06 often makes so wide a gap too narrow, by a few tenths of an eV or, in the widest, by over 2 eV, so levels may lie further from one edge or both than is given, and one just inside the true gap may be missed. The edges' error also passes into the formation energies of charged states, and of those with a shallow or localised carrier."]}, "run_times": {"this_property": ["Our DFT code, r²SCAN single point (8 atoms, 5×5×5 k-mesh): 3 s on 4 vCPUs (Intel Xeon 6975P-C).", "Our DFT code, r²SCAN single point (8 atoms, 648 k-points): 11 s on 4 vCPUs (Intel Xeon).", "Our DFT code, r²SCAN single point with band energies, 3 runs (8 atoms): from 6 s (5×5×5 k-mesh, bands at 24 k-points) to 11 s (5×5×5 k-mesh, bands at 108 k-points) on 4 vCPUs (Intel Xeon), summing to 24 s.", "Our DFT code, HSE06 single point with band energies (8 atoms, 81 k-points, bands at 3 k-points): 16 s on 16 vCPUs (Intel Xeon).", "Our DFT code, r²SCAN DFPT Γ-point phonons, permittivity and Born charges with their ground state (8 atoms, 5×5×5 k-mesh, further k-points of its own for the field's response): 33 s on 4 vCPUs (Intel Xeon).", "pydefect, finite-size charge corrections, 23 runs: 2 to 3 s each on 4 vCPUs (AMD EPYC), summing to 55 s.", "Its runs, timed or not, include those on the perfect crystal, and any on an element, but not those behind its hull of competing phases."]}}